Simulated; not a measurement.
{"film": "amorphous In–Ga–Zn oxide (In:Ga:Zn = 3:1:2)", "defect": "a doubly ionised oxygen vacancy", "series": "Oxygen vacancies in whole cells of amorphous In–Ga–Zn oxides, from film to film", "method": "Plane-wave PAW DFT in our DFT code, at the one k-point (¼, ¼, ¼) and at the film's own fixed lattice. r²SCAN found the structures, with the middle of a smooth cutoff at 330 eV in the searches and then at 540 eV. HSE06, DD-PBE0 and HISS are single points at those structures, at 510 eV. DD-PBE0 has 1/ε∞ = 0.26 of exact exchange, by the film's calculated ε∞, and HISS is a double range-separated hybrid. An even number of electrons was relaxed without spin, and then tested for a lower magnetic state in r²SCAN, but not in the hybrids. \"HSE06, relaxed\" has each structure converged again in HSE06. The search alone was at the k-point (½, ½, ½). A site is named by the metals about its O in the perfect film. A vacancy's site is the O's place that is left over when all O are matched to those by the least movement. The vacancy was relaxed at every O, and again with each near O halfway into it. Further starts came from a learned potential, which relaxed nine hard shakes at every O, and annealed the 16 lowest sites for 16 ps at up to 900 K. The neutral vacancy was relaxed at every O and about the lowest ionised forms, with metals drawn together, but had no anneal of its own, which may raise the level. A neutral form counts only if it keeps its electrons, though one that gives them to the conduction band may lie lower. A minimum or a hop wasn't kept if its atoms that move over 0.5 Å (16 or more, for a neutral form) form a chain across the cell, and so join their own images. A glass can relax for good when it's disturbed. So at low or limiting minima the defect was undone and the film relaxed, and any gain of over 0.05 eV was added back there, and at each minimum that is nearer to that film than to the first. That test can miss a gain, so a low site may still owe some of its depth to one. It can also find a gain that a form hadn't taken, which puts that form too high. A vacancy's O was put back in its own place and in other holes, 24 of them for the lowest sites. A minimum's chain across the cell was counted from the first film. But once the search had ended, up to two refused minima of charge +2 were tested further, if they lay over 0.05 eV under the lowest and had no chain as counted from a film that had relaxed for good. Each was kept if it stayed that low after more tests for a gain, and also after allowing for its change against plain vacancies in a cell four times as large. A gain that those tests found was also added back at any kept minimum that is nearer to its film than to every earlier one. The table's energies are r²SCAN single points at 540 eV on the search's structures. An O's lowest minimum may also be one that the search for hops came upon, and the low sites were searched hardest. The cell's lowest were relaxed again at 540 eV. A linear fit of ours, of the hybrids' energies to interatomic distances, then picked any further minima of charge +2 that a hybrid might put under the lowest, and up to three of those were converged too. One was passed over if it lay in another relaxed film, or if its own or a neighbour's undoing showed a gain in r²SCAN, or by that fit one of over half its depth in a hybrid. No value is the fit's. A formation energy has the Fermi level at the same method's conduction edge, with the atoms at rest, counts O from ½O₂ and H from ½H₂, and has Kumagai and Oba's correction for a charge's images, as the mean over the cell's converged structures at that charge. The level is the Fermi level at which the lowest forms that were found at the two charges tie, wherever they lie in the cell. It's counted from that edge, so one in the gap is negative. Lengths, charges and harmonic wavenumbers are r²SCAN's. In, Ga and Zn count as bonded to O within 2.65, 2.35 and 2.5 Å, and to H within 2.45, 2.2 and 2.25. A bond to O is broken or made if it passes that by 0.15 Å on both sides.", "film's_making": "The film is modelled by 7 cubic, periodic and stoichiometric cells of 168 atoms, with no surface and no hydrogen of their own. A learned potential cooled each from a melt, at 10 K/ps from 1,900 to 700 K, at no pressure. 1 more of this film's cells was dropped for beginning to crystallise. r²SCAN relaxed the cells to zero pressure, though a cube keeps a shear stress of about 1 GPa, and aged them: it put a vacancy (neutral, and +2) or a proton at each O, or a hydride beside each metal atom, relaxed, undid that and relaxed again, and kept any form that was over 0.04 eV lower with no O–O or metal–metal bond. A wider search can still find lower ones. A sputtered or ALD film isn't made so, and its structure may differ.", "known_errors": "In six cells of different compositions, r²SCAN's search for the ionised vacancy went on with more starts at every O, about 65% more hops and a longer anneal at 1,000 K, which lowered the lowest site in two, by 0.05 and 0.15 eV (2 and 10% of the long-range barrier). None of those cells was of lowered density. A minimum that is nearer to several relaxed films than to the first takes the greatest of their gains, which may be too much. At the search's own sites every method takes r²SCAN's gain, which the lowest has in about a third of the cells. Some of a site's depth in a hybrid may be a gain of the film's that r²SCAN lacks. The remaining tests were of defects at single sites in such films. Forms in five compositions were relaxed again in cells eight times as large, in r²SCAN at the lower cutoff and with no new search. Some bare vacancies then gave their electrons to the band, and fell by 0.4 to 1.5 eV (30% of r²SCAN's gap or more), so the small cell can hold forms that a film wouldn't. They were all three neutral ones whose filled level lay within 0.3 eV of the conduction edge, three of 13 from there to 0.7, and seven of nine at +1 within 0.6, but none of 13 deeper forms. With electrons kept at the defect, 39 levels moved by 0.05 eV (root mean square; 4% of that gap), and 81 formation energies by 0.06, but 20 others, in which more than five atoms move over 0.5 Å, by 0.18 (15%). At the same structures, 16 r²SCAN levels differed in VASP by 0.04 eV, and 40 formation energies by 0.07 (root mean squares; 3 and 5% of the gap). From each method's conduction edge, 29 levels lay on average 0.57 eV higher in r²SCAN than in the RPA with G₀W₀'s edge, and 0.40 higher in HSE06 (19 and 14% of G₀W₀'s gap). DD-PBE0's and HISS's differed from the RPA's by 2 and 5% of it (root mean squares), though their gaps are 17% wider.", "lab_check": "We found no measured thermodynamic level or formation energy of this defect in an amorphous film, so those and their trends with composition are unchecked. In crystalline ZnO, each method makes the vacancy deep, with no stable +1 charge, as is observed. Its filled level's depth there was 32% (1.0 eV) less than its absorption peak's energy in HSE06, which misses our bar of 0.8 eV, and 9 to 11% less in DD-PBE0 and HISS. With no bar set, 53 neutral vacancies' filled levels in amorphous InGaZnO₄ were compared with the mean optical depths of states in two sorts of transistor, which were put down to vacancies only by comparison with DFT. On average HSE06's were 17 and 31% too shallow, DD-PBE0's 36 and 13% too deep, and HISS's within 15%. HSE06's gap of amorphous InGaZnO₄ is 21% under measured ones, and DD-PBE0's and HISS's are 8 to 9% over.", "cell": {"name": "cell 6", "atoms": "In36 Ga12 Zn24 O96", "side_Å": 12.86, "film's_density_g/cm³": 6.19, "defects_per_cm³": "5e+20"}, "table_in_r²SCAN": {"columns": "the O that was taken out and its metals; after a plain relaxation, the O whose place is vacant, the furthest move of an atom in Å and the energy; and the energy of the lowest minimum that was found with the first O's place vacant. Energies are in eV, over the table's lowest.", "rows": ["72 InZn3 72 0.8 0.63 0.41", "73 In2Zn2 73 0.8 1.45 1.02", "74 InGaZn2 74 1.4 1.17 1.17", "75 In3Ga 94 2.1 0.82 none", "76 In4 76 0.5 1.00 0.96", "77 In3Zn 77 0.5 0.98 0.87", "78 InGaZn 78 1.2 1.12 0.05", "79 InGaZn 79 0.6 3.10 1.96", "80 InGaZn 80 0.7 3.20 3.20", "81 In2Zn 89 2.8 0.00 1.60", "82 InGaZn 72 2.3 0.99 1.58", "83 InGaZn2 83 1.4 1.66 1.66", "84 In3 84 1.0 1.36 0.35", "85 In3Zn 85 0.8 1.19 1.10", "86 In4 86 0.7 0.98 0.88", "87 In3Zn2 87 0.8 1.81 1.81", "88 Ga2Zn 130 2.2 1.35 1.40", "89 InGa2 89 1.3 0.00 0.00", "90 In3 90 0.9 1.82 1.21", "91 In2Ga 91 1.1 1.33 1.08", "92 In3Zn 92 1.1 1.57 1.57", "93 In3 93 1.6 1.10 1.08", "94 In2GaZn 94 0.7 0.82 0.71", "95 In3Ga 95 1.1 0.38 0.38", "96 In2Zn2 96 0.6 2.73 2.52", "97 In4Zn 97 0.5 1.14 0.51", "98 InGaZn2 98 0.8 2.49 2.49", "99 In2Zn2 129 2.4 0.02 1.08", "100 In3Ga 100 1.1 2.23 1.89", "101 InGa2 101 0.9 2.69 2.37", "102 InGaZn 102 1.1 1.44 1.44", "103 GaZn3 103 1.0 1.45 0.22", "104 In3Zn 91 1.7 1.09 1.25", "105 In2GaZn 105 0.7 1.71 1.65", "106 InZn3 167 1.8 0.61 none", "107 GaZn3 89 2.4 0.00 1.70", "108 InGaZn2 89 2.7 0.00 none", "109 In2GaZn 89 3.3 0.00 none", "110 In2Zn2 157 2.1 1.37 0.77", "111 In3Zn 111 1.2 0.95 0.56", "112 In2Zn2 112 0.8 1.53 1.53", "113 In2Zn 113 0.7 1.76 1.76", "114 In3Zn 129 2.9 0.02 1.23", "115 In2Zn 115 0.5 1.86 1.68", "116 In3Zn 116 0.6 1.43 1.28", "117 In2Zn2 117 1.0 0.88 0.88", "118 InGaZn2 118 0.9 2.46 2.37", "119 In3Zn 127 1.4 0.94 0.97", "120 In2Ga 120 1.0 0.58 0.23", "121 InGaZn2 89 2.5 0.00 2.50", "122 In2Ga 122 0.8 0.63 0.32", "123 In4 123 0.4 2.06 1.63", "124 InGa2Zn 124 0.8 0.60 0.60", "125 InGaZn 125 0.9 1.53 1.53", "126 In2Zn2 126 1.1 1.08 1.03", "127 In2Zn2 127 0.9 1.12 0.88", "128 InZn3 128 0.9 0.94 0.80", "129 In2Zn 129 0.6 0.02 0.02", "130 InGa2Zn 130 0.5 1.35 1.07", "131 In2Zn2 131 0.9 1.15 0.66", "132 GaZn2 132 1.1 2.30 2.30", "133 InGaZn2 129 2.6 0.02 none", "134 In3Ga 134 1.6 1.49 1.08", "135 In3Zn 135 0.4 1.53 1.53", "136 In3Zn 129 2.5 0.22 none", "137 In2GaZn 137 1.2 1.49 1.49", "138 In2GaZn 138 1.1 1.64 1.40", "139 In3Ga 135 1.8 1.89 none", "140 In2GaZn 95 1.7 0.38 0.85", "141 InGa2 94 3.3 0.82 none", "142 In2Ga 142 1.1 1.23 1.23", "143 In2Ga 143 0.9 2.40 2.40", "144 In4 144 0.8 1.53 1.33", "145 In2Zn2 145 0.8 1.47 1.47", "146 In3Ga 89 1.4 0.00 0.47", "147 InGaZn2 147 0.8 1.38 1.28", "148 InZn2 148 0.9 2.43 2.43", "149 In4 149 0.8 1.89 1.88", "150 In2GaZn 150 1.4 0.81 0.74", "151 In3Zn 151 0.8 1.90 1.80", "152 In3Zn 152 0.6 0.66 0.41", "153 In3Zn 153 0.5 2.00 1.38", "154 In3Ga 154 1.3 1.35 1.00", "155 In4 155 0.6 1.64 1.64", "156 In2Zn2 156 0.4 1.86 1.86", "157 In2Zn2 157 0.6 1.37 1.00", "158 InZn3 158 1.0 1.09 0.76", "159 InGaZn2 125 1.6 1.76 1.43", "160 In2Zn2 160 0.9 2.07 1.98", "161 In3 86 2.4 0.98 none", "162 InGaZn 162 1.4 1.81 1.81", "163 InGaZn2 129 2.5 0.02 none", "164 In3 164 1.4 0.82 0.68", "165 In3Zn 165 1.2 1.75 1.75", "166 In3Ga 166 1.6 1.02 0.43", "167 In3Zn 129 2.4 0.02 0.61"], "after_a_plain_relaxation": {"mean_eV": 1.24, "standard_deviation_eV": 0.75, "mean_by_metals_eV": {"InZn3": "0.82 at 4 sites", "In2Zn": "0.91 at 4 sites", "In2GaZn": "0.98 at 7 sites", "In3Zn": "1.08 at 15 sites", "InGaZn2": "1.09 at 10 sites", "In3Ga": "1.15 at 8 sites", "InGa2": "1.17 at 3 sites", "In3": "1.22 at 5 sites", "In2Ga": "1.23 at 5 sites", "In2Zn2": "1.39 at 13 sites", "In4": "1.52 at 6 sites", "InGaZn": "1.88 at 7 sites"}}}, "cell's_gap_eV": {"r²SCAN": 1.11, "HSE06": 2.2, "DD-PBE0": 2.98, "HISS": 3.09, "HSE06, relaxed": 2.25}, "lowest_at_charge_+2": [{"site": "O 89 (InGa2)", "its_metals_in_the_perfect_film_(and_how_many_O_each_has)": "Ga at 1.86 Å (5 O), Ga at 1.93 Å (5 O), In at 2.08 Å (5 O)", "film's_change": {"furthest_move": "O by 1.34 Å", "move_over_0.5_Å": "1 O", "bonds_broken": "1 In–O and 1 Zn–O", "bonds_made": "1 In–O"}, "formation_energy_eV": {"r²SCAN": 1.6, "HSE06": 1.64, "DD-PBE0": 2.33, "HISS": 2.54, "HSE06, relaxed": 1.67}}, {"site": "O 129 (In2Zn)", "its_metals_in_the_perfect_film_(and_how_many_O_each_has)": "Zn at 1.96 Å (5 O), In at 2.10 Å (6 O), In at 2.22 Å (6 O)", "film's_change": {"furthest_move": "Zn by 0.62 Å", "move_over_0.5_Å": "1 Zn", "bonds_broken": "1 Zn–O", "bonds_made": "1 Zn–O"}, "formation_energy_eV": {"r²SCAN": 1.61, "HSE06": 1.61, "DD-PBE0": 2.31, "HISS": 2.51, "HSE06, relaxed": 1.66}}, {"site": "O 78 (InGaZn)", "film's_change": {"furthest_move": "Ga by 1.44 Å", "move_over_0.5_Å": "1 Ga, 4 O, 3 Zn and 3 In", "bonds_broken": "3 In–O and 4 Zn–O", "bonds_made": "5 In–O, 3 Ga–O and 3 Zn–O"}, "formation_energy_eV": {"r²SCAN": 1.65}, "notes": ["Here or in a minimum beside it the film itself has relaxed for good, for which 0.43 eV, from the search, was added to every method's energy."]}], "lowest_at_charge_0,_from_214_starts": [{"site": "O 78 (InGaZn)", "trapped_electrons": {"of_the_highest_filled_level": "In with 3 O has 24% (and gains 0.83 e), Zn with 4 O has 15% (and gains 0.30 e)", "closest_of_those_metals": "In–Zn at 2.56 Å, against 3.43 in the perfect film"}, "film's_change": {"furthest_move": "Ga by 1.40 Å", "move_over_0.5_Å": "1 Ga, 1 Zn, 6 O and 4 In", "bonds_broken": "4 In–O, 1 Ga–O and 2 Zn–O", "bonds_made": "7 In–O, 2 Ga–O and 2 Zn–O"}, "formation_energy_eV": {"r²SCAN": 2.59, "HSE06": 2.38, "DD-PBE0": 2.41, "HISS": 2.84, "HSE06, relaxed": 2.36}, "notes": ["Here or in a minimum beside it the film itself has relaxed for good, for which 0.43 eV, from the search, was added to every method's energy."]}, {"site": "O 164 (In3)", "trapped_electrons": {"of_the_highest_filled_level": "In with 4 O has 27% (and gains 0.80 e), In with 5 O has 10% (and gains 0.27 e)"}, "film's_change": {"furthest_move": "In by 0.38 Å"}, "atoms_within_3.5_Å_xyz": "In -1.45 -0.38 -0.75; In -0.71 0.72 1.77; In 1.36 -1.81 0.95; O 0.09 -1.16 2.51; O 2.72 -0.39 0.35; O 1.04 1.83 1.84; O 0.93 -2.43 -1.15; O -2.48 -0.93 1.44; O -0.91 -0.70 -2.79; Zn 2.28 2.19 0.42; In 1.20 -0.94 -2.87; O -2.05 -2.44 -0.81; O 2.49 1.61 -1.43", "formation_energy_eV": {"r²SCAN": 3.0, "HSE06": 2.78, "DD-PBE0": 2.81, "HISS": 3.2, "HSE06, relaxed": 2.78}}], "level_(+2/0)_from_the_conduction_edge_eV": {"r²SCAN": 0.49, "HSE06": 0.38, "DD-PBE0": 0.05, "HISS": 0.17, "HSE06, relaxed": 0.35}, "methods_agree_on_its_sign": true, "notes": ["The defect was undone at 46 minima of charge +2, and gains of up to 0.43 eV were added back at 112 of all 474."], "run_times": ["rough r²SCAN relaxations of a search, in our DFT code, 119 runs (167 atoms): 174 to 1,437 s each on 4 vCPUs (AMD EPYC, Intel Xeon).", "relaxations with a learned potential, and not DFT, 2 runs (167 atoms): 78 s each on one shared H100.", "anneals by molecular dynamics, and relaxations with a learned potential, and not DFT, 2 runs (167 atoms): 271 to 294 s each on one shared H100.", "r²SCAN single points at the search's sites, with the search for lower states, in our DFT code, 6 runs (167 atoms): 2,606 to 11,261 s each on 8 vCPUs (AMD EPYC, Intel Xeon).", "r²SCAN relaxation and single point, in our DFT code, 7 runs (167 to 168 atoms): 141 to 524 s each on 8 vCPUs (AMD EPYC, Intel Xeon).", "single points in HSE06, DD-PBE0, HISS, with the search for lower states, in our DFT code, 9 runs (167 atoms): 40 to 71 s each on one H100.", "HSE06 relaxation and single point, in our DFT code, 2 runs (167 atoms): 22 to 27 s each on one H100.", "single points in HSE06, DD-PBE0, HISS, with the search for lower states, in our DFT code (168 atoms): 40 s on one H200.", "HSE06 relaxation and single point, in our DFT code (168 atoms): 32 s on one H200.", "rough r²SCAN relaxations of a search, in our DFT code (168 atoms): 51 s on 8 vCPUs (AMD EPYC).", "single points in r²SCAN, HSE06, DD-PBE0, HISS, with the search for lower states, in our DFT code (168 atoms): 137 s on one H200.", "single points in HSE06, with the search for lower states, in our DFT code (168 atoms): 41 s on one H200.", "single points in HSE06, DD-PBE0, HISS, with the search for lower states, in our DFT code, 12 runs (167 atoms): 602 to 2,487 s each on 16 vCPUs (AMD EPYC, Intel Xeon).", "HSE06 relaxation and single point, in our DFT code, 4 runs (167 atoms): 391 to 548 s each on 16 vCPUs (AMD EPYC, Intel Xeon).", "the whole cell's rough r²SCAN force constants, by finite differences, in our DFT code, 7 runs (167 atoms): 6,289 to 9,590 s each on 4 vCPUs (AMD EPYC, Intel Xeon).", "the whole cell's rough r²SCAN force constants, by finite differences, in our DFT code, 12 runs (167 atoms): 130 to 190 s each on one H100.", "r²SCAN saddle search and single point, in our DFT code, 15 runs (167 atoms): 164 to 353 s each on 8 vCPUs (AMD EPYC, Intel Xeon).", "HSE06 saddle search and single point, in our DFT code, 8 runs (167 atoms): 612 to 1,635 s each on 16 vCPUs (AMD EPYC, Intel Xeon).", "HSE06 saddle search and single point, in our DFT code, 7 runs (167 atoms): 29 to 41 s each on one H100.", "the molecule O₂ in each method, in our DFT code (2 atoms): 46 s on one H200."]}